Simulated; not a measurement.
{"formula": "Nb2AuAl", "space_group": "P4/mmm", "property": "orbital make-up of the electronic states", "method": {"name": "r²SCAN, with Löwdin's projections of the states", "program": "our DFT code", "known_error": "In our tests on 61 crystals, our DFT code and VASP agreed within 0.05 eV on a centre and 1 point on a share nine times in ten, but another choice of orbitals often changes a share by 10 to 60% of itself, and typically moves a centre by 0.1 eV, or by 0.3 for an early metal's d and 0.7 for a metal's p."}, "notes": ["Our DFT code projects the states on free atoms' orbitals, made orthogonal by Löwdin's method, and our own script averages over energy, so counts and shares are approximate.", "A shell's centre is the mean energy of the middle 80% of its filled states, over all its element's atoms, and its marks are the means around their 10% and 90% points. Its count includes its share of the bonds, so a formally empty shell has one too.", "Energies are from the Fermi level, and states are counted down to −12 eV, or −17 for Nb 4d and Al 3p. A shell may have gaps between its marks, so its centre is a mean and needn't be a level. Weight in a distant band can pull a mark far out, and the centre too.", "Densities of states are of both spins, and are converged to about 5%, except beside narrow peaks and in dips. Those at the Fermi level are averaged over about 0.1 eV, so beside a steep edge they take in its tail.", "The rest of the states lies in shells that aren't named, such as most elements' outer s, or in no orbital, as between the atoms. Most metals' empty p shells aren't projected on, so their neighbours' counts and shares take in part of that weight.", "These states are calculated without spin–orbit coupling, which would split Au 5d."], "values": {"filled_shells": {"Nb 4d": {"electrons_per_atom": 4.3, "centre_eV": -2.05, "lower_mark_eV": -5.4, "upper_mark_eV": -0.4}, "Au 5d": {"electrons_per_atom": 9.5, "centre_eV": -5.48, "lower_mark_eV": -6.3, "upper_mark_eV": -3.5}, "Al 3p": {"electrons_per_atom": 2.4, "centre_eV": -3.19, "lower_mark_eV": -6.6, "upper_mark_eV": -0.7}}, "states_at_the_fermi_level_per_eV_per_atom": 0.63, "mean_states_per_eV_per_atom_in_ranges_from_the_fermi_level": {"−1.5 to 0 eV": 0.82, "−0.3 to 0 eV": 0.83, "0 to 0.3 eV": 0.48, "0 to 1.5 eV": 0.44}, "shares_at_the_fermi_level_percent": {"Nb 4d": 73, "Al 3p": 8, "Au 5d": 7, "the rest": 13}, "states_at_the_fermi_level_per_eV_per_atom_of_its_element": {"Nb 4d": 0.92, "Au 5d": 0.17, "Al 3p": 0.2}}, "structure": {"cell": {"a": 3.9, "c": 4.449}, "sites": [["Nb", "2e", 0, 0.5, 0.5], ["Au", "1a", 0, 0, 0], ["Al", "1c", 0.5, 0.5, 0]], "relaxed_in": "r²SCAN", "starting_structure": "a calculated one from the Alexandria database"}, "ground_state": {"method": "r²SCAN", "program": "our DFT code", "energy_above_hull_meV_per_atom": 34, "magnetic_order": "none"}, "notes_on_the_results": {"notes": ["Within 1.5 eV of the Fermi level the density of states, per eV and atom and averaged over about 0.1 eV, is highest (1.05) at the lower end of that range. Within 1.5 eV of the Fermi level it is lowest (0.32) at +0.65 eV.", "The remaining notes are on the crystal's structure and ground state.", "The crystal lies 34 meV per atom above another structure of this formula, one built by analogy with a form of V₂AuAl, in space group I4/mmm."]}, "run_times": {"this_property": ["Our DFT code, r²SCAN single point with density of states (4 atoms, 648 k-points, 4,335-point k-mesh for the density of states): 18 s on 4 vCPUs (AMD EPYC)."]}}